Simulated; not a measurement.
{"formula": "Nb3Mo2Ru", "space_group": "Cmmm", "property": "electric field gradients and quadrupole couplings", "method": {"name": "r²SCAN", "program": "dft", "known_error": "In our tests on 74 crystals, 83 quadrupole couplings of various elements lay typically 10% from the measured ones, and within 25% four times in five, though small ones can be far off."}, "caution": "Some of these results are doubtful; see the notes after them.", "values": {"sites": null}, "structure": {"cell": {"a": 4.52, "b": 13.595, "c": 6.395}, "sites": [["Nb", "4k", 0, 0, 0.2501], ["Nb", "8n", 0, 0.3332, 0.2489], ["Mo", "2b", 0.5, 0, 0], ["Mo", "2c", 0.5, 0, 0.5], ["Mo", "4i", 0, 0.1676, 0], ["Ru", "4j", 0, 0.1679, 0.5]], "relaxed_in": "r²SCAN", "starting_structure": "a calculated one from the Alexandria database"}, "ground_state": {"method": "r²SCAN", "program": "dft", "energy_above_hull_meV_per_atom": 3, "magnetic_order": "none"}, "notes_on_the_results": {"notes": ["The gradients are for atoms at rest. Vzz is the tensor's principal value of largest size, in 10²¹ V/m², and η its asymmetry. C_Q is the size of eQVzz/h, for ⁹³Nb, which has spin 9/2 and Q = −320 mb (Stone, IAEA, INDC(NDS)-0833, 2021). A site's number counts its element's sites in the structure's order. None is given as a value, since a gradient at Nb didn't settle.", "The gradient at Nb1 didn't settle, since its Vzz of about +0.18 changes by 0.10 on a coarser mesh of k-points.", "At Nb2, Vzz = +0.73 towards a neighbouring Mo and η = 0.90, so ⁹³Nb has C_Q = 5.62 MHz and its highest NQR line at 0.871 MHz. A coarser mesh of k-points changes it by 11%.", "By Löwdin's projections, Nb2's d orbitals hold 4.19 electrons, and dxy + dx²−y² − (dxz + dyz)/2 − dz² is −0.05, with z along the axis of Vzz. These counts move charge from anions to cations, so they compare only between sites with like neighbours, and to about 0.03 electron. A positive imbalance makes Vzz more positive, but uneven p orbitals, which aren't counted, often outweigh it.", "Vzz at other sites: Mo1 +0.86, Mo2 −5.70, Mo3 +5.30, Ru −2.43. Vzz at Mo1 is unsure, since it changes much with the k-points.", "At another element's site that isn't called unsure, a coarser mesh of k-points may change the gradient by up to a quarter, or by 0.04 × 10²¹ V/m² where it is small."]}, "run_times": {"this_property": ["r²SCAN single point with electric field gradients (12 atoms, 960 k-points): 15 s on 16 vCPUs (AMD EPYC).", "r²SCAN single point with electric field gradients (12 atoms, 432 k-points): 28 s on 4 vCPUs (AMD EPYC).", "r²SCAN single point (12 atoms, 432 k-points): 44 s on 4 vCPUs (AMD EPYC).", "Together these used 8.8 vCPU-minutes."]}}